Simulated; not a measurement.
{"formula": "CsGaGeSe3", "space_group": "Cmcm", "property": "orbital make-up of the electronic states", "method": {"name": "r²SCAN+rVV10, with Löwdin's projections of the states", "program": "our DFT code", "known_error": "In our tests on 61 crystals, our DFT code and VASP agreed within 0.05 eV on a centre and 1 point on a share nine times in ten, but another choice of orbitals often changes a share by 10 to 60% of itself, and typically moves a centre by 0.1 eV, or by 0.3 for an early metal's d and 0.7 for a metal's p."}, "notes": ["Our DFT code projects the states on free atoms' orbitals, made orthogonal by Löwdin's method, and our own script averages over energy, so counts and shares are approximate.", "A shell's centre is the mean energy of the middle 80% of its filled states, over all its element's atoms, and its marks are the means around their 10% and 90% points. Its count includes its share of the bonds, so a formally empty shell has one too.", "Energies are from the valence-band top, and states are counted down to −17 eV. A shell may have gaps between its marks, so its centre is a mean and needn't be a level. Weight in a distant band can pull a mark far out, and the centre too.", "The shares of the highest filled and the lowest empty state are means over any states that are degenerate with them. Those within 0.3 eV can differ, since a flatter band nearby can outweigh that state.", "The rest of the states lies in shells that aren't named, such as most elements' outer s, or in no orbital, as between the atoms. Most metals' empty p shells aren't projected on, so their neighbours' counts and shares take in part of that weight.", "The empty d shell of Cs isn't projected on, so the other atoms' shares take in part of that weight.", "These states are calculated without spin–orbit coupling, which would split Cs 5p and Se 4p."], "caution": "The crystal's structure or ground state is in some doubt; see the notes after the results.", "structure": {"cell": {"a": 4.052, "b": 15.94, "c": 10.717}, "sites": [["Cs", "4c", 0, 0.2629, 0.25], ["Ga", "4c", 0, 0.5456, 0.25], ["Ge", "4a", 0, 0, 0], ["Se", "4c", 0, 0.9517, 0.25], ["Se", "8f", 0, 0.3814, 0.5579]], "relaxed_in": "r²SCAN+rVV10", "starting_structure": "a calculated one from the Open Quantum Materials Database"}, "values": {"filled_shells": {"Cs 5p": {"electrons_per_atom": 6.0, "centre_eV": -9.18, "lower_mark_eV": -9.5, "upper_mark_eV": -8.8}, "Ga 4s": {"electrons_per_atom": 1.0, "centre_eV": -7.86, "lower_mark_eV": -14.2, "upper_mark_eV": -5.3}, "Ga 4p": {"electrons_per_atom": 1.7, "centre_eV": null, "lower_mark_eV": null, "upper_mark_eV": -2.4}, "Ge 4s": {"electrons_per_atom": 1.9, "centre_eV": -6.69, "lower_mark_eV": -10.1, "upper_mark_eV": -0.8}, "Ge 4p": {"electrons_per_atom": 1.8, "centre_eV": null, "lower_mark_eV": null, "upper_mark_eV": -2.1}, "Se 4p": {"electrons_per_atom": 4.6, "centre_eV": -3.01, "lower_mark_eV": -6.3, "upper_mark_eV": -1.4}}, "shares_within_0.3_eV_of_the_valence_band_top_percent": {"Se 4p": 65, "Ge 4s": 27, "Ge 4p": 3, "Ga 4p": 1, "Ga 4s": 1, "the rest": 3}, "shares_within_0.3_eV_of_the_conduction_band_bottom_percent": {"Ge 4p": 41, "Ga 4s": 30, "Se 4p": 13, "Ga 4p": 7, "Ge 4s": 1, "the rest": 8}, "shares_of_the_highest_filled_state_percent": {"Se 4p": 67, "Ge 4s": 29, "Ga 4p": 2, "the rest": 2}, "shares_of_the_lowest_empty_state_percent": {"Ge 4p": 36, "Ga 4s": 36, "Ga 4p": 11, "Se 4p": 11, "the rest": 6}}, "ground_state": {"method": "r²SCAN+rVV10", "program": "our DFT code", "energy_above_hull_meV_per_atom": 83, "magnetic_order": "none"}, "notes_on_the_results": {"notes": ["Part of Ga 4p lies far down, among the s bands, which pull its lower mark down to −13.7 eV, and can pull its centre too, which comes out at −6.83 eV, so neither is given as a value.", "Part of Ge 4p lies far down, among the s bands, which pull its lower mark down to −12.6 eV, and can pull its centre too, which comes out at −4.49 eV, so neither is given as a value.", "The highest energy at which Cs 5p holds most of the states is −8.78 eV, with no empty range between that and the next filled states.", "The remaining notes are on the crystal's structure and ground state.", "At its size, the gap in r²SCAN+rVV10 is typically 20 to 40% too narrow, by our tests, and can be under half the real one."]}, "run_times": {"this_property": ["Our DFT code, r²SCAN+rVV10 single point with density of states (12 atoms, 192 k-points, 1,176-point k-mesh for the density of states): 1.8 min on 16 vCPUs (Intel Xeon)."]}}